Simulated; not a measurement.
{"formula": "LaNi3Zn9", "space_group": "C2/m", "property": "orbital make-up of the electronic states", "method": {"name": "r²SCAN, with Löwdin's projections of the states", "program": "our DFT code", "known_error": "In our tests on 61 crystals, our DFT code and VASP agreed within 0.05 eV on a centre and 1 point on a share nine times in ten, but another choice of orbitals often changes a share by 10 to 60% of itself, and typically moves a centre by 0.1 eV, or by 0.3 for an early metal's d and 0.7 for a metal's p."}, "notes": ["Our DFT code projects the states on free atoms' orbitals, made orthogonal by Löwdin's method, and our own script averages over energy, so counts and shares are approximate.", "A shell's centre is the mean energy of the middle 80% of its filled states, over all its element's atoms, and its marks are the means around their 10% and 90% points. Its count includes its share of the bonds, so a formally empty shell has one too.", "In our tests against measurement (in arXiv:1505.05245 and arXiv:2007.11150), r²SCAN put the d states of Zn and Cd 1.6 to 3.2 eV too high.", "Energies are from the Fermi level, and states are counted down to −12 eV, or −17 for La 5d and Zn 3d. A shell may have gaps between its marks, so its centre is a mean and needn't be a level. Weight in a distant band can pull a mark far out, and the centre too.", "Densities of states are of both spins, and are converged to about 5%, except beside narrow peaks and in dips. Those at the Fermi level are averaged over about 0.1 eV, so beside a steep edge they take in its tail.", "The d shell of La is wide enough to take in part of the neighbours' states, so its weight in the filled states and at the Fermi level can be too high.", "The f shell of La is empty in the free atom, so its count is mixed in from other states, and its weight in the filled states and at the Fermi level depends much on the projection."], "caution": "Some of these results are doubtful; see the notes after them.", "structure": {"cell": {"a": 4.934, "b": 12.463, "c": 6.627, "beta": 111.29}, "sites": [["La", "2a", 0, 0, 0], ["Ni", "2c", 0, 0, 0.5], ["Ni", "4e", 0.25, 0.25, 0], ["Zn", "2d", 0, 0.5, 0.5], ["Zn", "8j", 0.1142, 0.3823, 0.225], ["Zn", "8j", 0.1575, 0.1783, 0.3423]], "relaxed_in": "r²SCAN", "starting_structure": "a calculated one from the Alexandria database"}, "values": {"filled_shells": {"La 5d": {"electrons_per_atom": 3.2, "centre_eV": -2.42, "lower_mark_eV": -6.7, "upper_mark_eV": -0.2}, "La 4f": {"electrons_per_atom": 0.2, "centre_eV": -2.02, "lower_mark_eV": -6.0, "upper_mark_eV": -0.3}, "Ni 3d": {"electrons_per_atom": 9.0, "centre_eV": -1.76, "lower_mark_eV": -3.1, "upper_mark_eV": -0.8}, "Zn 3d": {"electrons_per_atom": 10.0, "centre_eV": -7.49, "lower_mark_eV": -8.1, "upper_mark_eV": -7.0}}, "states_at_the_fermi_level_per_eV_per_atom": 0.46, "mean_states_per_eV_per_atom_in_ranges_from_the_fermi_level": {"−1.5 to 0 eV": 0.75, "−0.3 to 0 eV": 0.51, "0 to 0.3 eV": 0.44, "0 to 1.5 eV": 0.34}, "shares_at_the_fermi_level_percent": {"Ni 3d": 29, "La 5d": 24, "Zn 3d": 2, "La 4f": 1, "the rest": 44}, "states_at_the_fermi_level_per_eV_per_atom_of_its_element": {"La 5d": 1.45, "La 4f": 0.072, "Ni 3d": 0.57, "Zn 3d": 0.011}}, "ground_state": {"method": "r²SCAN", "program": "our DFT code", "energy_above_hull_meV_per_atom": 47, "magnetic_order": "none"}, "notes_on_the_results": {"notes": ["Within 1.5 eV of the Fermi level the density of states, per eV and atom and averaged over about 0.1 eV, is highest (1.56) at the lower end of that range. Within 1.5 eV of the Fermi level it is lowest (0.26) at +1.25 eV.", "The rest of the states lies in shells that aren't named, such as most elements' outer s, or in no orbital, as between the atoms. At the Fermi level it is so large that the named shells are a poor description. Most metals' empty p shells aren't projected on, so their neighbours' counts and shares take in part of that weight."]}, "run_times": {"this_property": ["Our DFT code, r²SCAN single point with density of states (13 atoms, 384 k-points, 2,475-point k-mesh for the density of states): 67 s on 16 vCPUs (AMD EPYC)."]}}